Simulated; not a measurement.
{"formula": "Mg3V2O8", "space_group": "Cmce", "property": "vacancy", "of": {"defect": "Mg vacancy", "site": ["Mg", "4a", 0, 0, 0], "charge": 0}, "method": {"name": "r²SCAN supercell, relaxed in a fixed cell", "program": "dft", "known_error": "In 25 pure metals the vacancy's energy was 0.3 eV from the measured one on average and up to 1.1 eV off, and five vacancies other than O's in compounds with a gap were 0.2 to 1.1 eV too low; no alloy or metallic compound was checked, and of magnetic compounds only two oxides, whose O vacancies were 0.3 and 0.9 eV too high."}, "notes": ["It is in a supercell of 78 atoms that repeats every 10.3 Å.", "In the compound the chemical potential of Mg is at most its element's, and wherever it is lower, the vacancy costs less by as much.", "Only the neutral defect was calculated, though in a crystal with a gap a charged one may cost less.", "An element's sites are numbered in the order in which the structure lists them.", "The remaining notes are on the crystal's structure and ground state.", "In our tests on thirteen oxides of pentavalent V, the gap in r²SCAN was from 13% narrower than the measured one to 30% wider, and more often wider."], "values": {"formation_energy_with_its_atom_put_in_its_element_eV": 9.25, "element_as": "hcp Mg (space group P6_3/mmc)", "change_of_net_moment_muB": 0.0}, "structure": {"cell": {"a": 6.032, "b": 11.436, "c": 8.292}, "sites": [["Mg", "4a", 0, 0, 0], ["Mg", "8e", 0.25, 0.1357, 0.25], ["V", "8f", 0, 0.1203, 0.6197], ["O", "8f", 0, 0.0024, 0.2458], ["O", "8f", 0, 0.2482, 0.7262], ["O", "16g", 0.2285, 0.1176, 0.501]], "relaxed_in": "r²SCAN", "starting_structure": "a calculated one from the Materials Project"}, "ground_state": {"method": "r²SCAN", "program": "dft", "energy_above_hull_meV_per_atom": 0, "magnetic_order": "none"}, "notes_on_the_results": {"notes": ["Of the sites that DFT relaxed, the cheapest is Mg1. With no atom moved, it would take 10.70 eV in a run without spin, and perhaps far less with spin.", "Relaxing moves the nearest atoms: 6 O by between 0.29 Å inwards and 0.17 Å outwards. The distances that shorten by 0.4 Å or more, to under 3.6 Å, are 1 O–O from 2.69 to 1.45 Å, 2 O–V from 3.21 to 2.68 Å, 2 Mg–O from 3.56 to 3.09 Å and 2 O–O from 3.85 to 3.42 Å.", "The crystal's gap in r²SCAN is 3.72 eV, and the vacancy leaves 2.0 empty states in it, about 2.2 eV above the valence band, and 2.0 empty states in it, about 2.7 eV above the valence band, and 4.0 empty states in it, about 3.1 eV above the valence band.", "A learned potential (PET-OMat) gave DFT its first guesses. It also pushed the atoms around this vacancy to look for other minima, and the lowest that it reached in that way led DFT to the form that counts. Such a search can miss a still lower one. Eight further starting structures for DFT had a new bond between two of the vacancy's anions. Those gave no clearly lower form. Also relaxed: Mg1 from its first guess, 0.40 eV higher (its largest move is Mg's 0.16 Å); Mg1 from a starting structure with bonded anions, 0.44 eV higher (its largest move is O's 0.92 Å and its shortest new contact is O–O at 1.45 Å); Mg2 from its first guess, 0.50 eV higher (its largest move is O's 0.19 Å); Mg2 from a pushed guess, 0.70 eV higher; Mg2 from a starting structure with bonded anions, 0.80 eV higher; Mg2 from a starting structure with bonded anions, 2.19 eV higher; Mg1 from a starting structure with bonded anions, 2.43 eV higher; Mg1 from a starting structure with bonded anions, 2.46 eV higher; Mg2 from a starting structure with bonded anions, 2.60 eV higher.", "The remaining notes are on the crystal's structure and ground state.", "An estimate puts this formula's other structure higher. It rests on a stored DFT result in the DFT code's r²SCAN+rVV10, shifted by a fit to the scale of the DFT code's r²SCAN. Only the shift depends on a structure that a learned potential relaxed."]}, "run_times": {"this_property": ["The learned potential PET-OMat, relaxations of a supercell with a vacancy (77 atoms, 2 defect positions): 1.7 min on 16 vCPUs (AMD EPYC).", "r²SCAN relaxation in a fixed cell, 15 runs (9 k-points): from 23 s (77 atoms, 5 steps) to 2.6 min (77 atoms, spin-polarised, 10 steps) on 16 vCPUs, summing to 16 min.", "r²SCAN single point, 31 runs: from 16 s (26 atoms, 72 k-points) to 90 s (77 atoms, 9 k-points, spin-polarised) on 16 vCPUs, summing to 26 min.", "r²SCAN single point (26 atoms, 3×3×3 k-mesh): 9 s on 4 vCPUs (AMD EPYC).", "Together these used 12 vCPU-hours.", "Its runs, timed or not, include those on the perfect crystal, but not any shared ones behind its element's energy."]}}